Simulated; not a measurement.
{"formula": "K2Li2NpSe4", "space_group": "C2/m", "property": "orbital make-up of the electronic states", "method": {"name": "r²SCAN+rVV10, with Löwdin's projections of the states", "program": "our DFT code", "known_error": "In our tests on 61 crystals, our DFT code and VASP agreed within 0.05 eV on a centre and 1 point on a share nine times in ten, but another choice of orbitals often changes a share by 10 to 60% of itself, and typically moves a centre by 0.1 eV, or by 0.3 for an early metal's d and 0.7 for a metal's p."}, "notes": ["Our DFT code projects the states on free atoms' orbitals, made orthogonal by Löwdin's method, and our own script averages over energy, so counts and shares are approximate.", "A shell's centre is the mean energy of the middle 80% of its filled states, over all its element's atoms, and its marks are the means around their 10% and 90% points. Its count includes its share of the bonds, so a formally empty shell has one too.", "Energies are from the valence-band top, and states are counted down to −12 eV, or −17 for K 3p, Np 6d and Se 4p. A shell may have gaps between its marks, so its centre is a mean and needn't be a level. Weight in a distant band can pull a mark far out, and the centre too.", "In reality the 5f states of Np are much changed by spin–orbit coupling and by correlation, which are left out, so their figures are only a rough guide.", "The shares of the highest filled and the lowest empty state are means over any states that are degenerate with them. Those within 0.3 eV can differ, since a flatter band nearby can outweigh that state.", "The rest of the states lies in shells that aren't named, such as most elements' outer s, or in no orbital, as between the atoms. Most metals' empty p shells aren't projected on, so their neighbours' counts and shares take in part of that weight.", "The d shell of Np is wide enough to take in part of the neighbours' states, so its weight in the filled states can be too high.", "These states are calculated without spin–orbit coupling, which would split Se 4p.", "The remaining notes are on the crystal's structure and ground state.", "A partly filled 5f shell has several states in r²SCAN, and a calculation can end in one that is up to 0.1 eV per atom above the lowest, with another gap and another ranking of the magnetic orders.", "The ground state's moments on neptunium are the spins alone, without the orbital moments that spin–orbit coupling brings. The real moments on neptunium, and their order, may be quite different, or they may vanish.", "r²SCAN puts the filled 5f levels of neptunium too high and the empty ones too low, so the real gap may be much wider than r²SCAN's.", "With spin–orbit coupling a gap in r²SCAN+rVV10 is usually too narrow, so it needn't be nearer the real one than the gap without.", "r²SCAN+rVV10 can choose the wrong magnetic order, or give one to a crystal that really has none."], "structure": {"cell": {"a": 15.249, "b": 4.211, "c": 7.707, "beta": 110.53}, "sites": [["K", "4i", 0.1377, 0, 0.5623], ["Li", "4i", 0.317, 0, 0.0108], ["Np", "2a", 0, 0, 0], ["Se", "4i", 0.1965, 0, 0.1776], ["Se", "4i", 0.4836, 0, 0.2378]], "relaxed_in": "r²SCAN+rVV10", "starting_structure": "a calculated one from the Alexandria database"}, "values": {"filled_shells": {"K 3p": {"electrons_per_atom": 6.0, "centre_eV": -13.4, "lower_mark_eV": -13.5, "upper_mark_eV": -13.3}, "Np 6d": {"electrons_per_atom": 2.3, "centre_eV": null, "lower_mark_eV": null, "upper_mark_eV": -1.3}, "Np 5f": {"electrons_per_atom": 3.9, "centre_eV": -0.7, "lower_mark_eV": -1.6, "upper_mark_eV": -0.2}, "Se 4p": {"electrons_per_atom": 4.9, "centre_eV": -1.54, "lower_mark_eV": -2.7, "upper_mark_eV": -0.5}}, "shares_within_0.3_eV_of_the_valence_band_top_percent": {"Np 5f": 55, "Se 4p": 42, "Np 6d": 1, "the rest": 2}, "shares_within_0.3_eV_of_the_conduction_band_bottom_percent": {"Np 5f": 82, "Se 4p": 14, "Np 6d": 2, "the rest": 3}, "shares_of_the_highest_filled_state_percent": {"Se 4p": 53, "Np 5f": 45, "the rest": 2}, "shares_of_the_lowest_empty_state_percent": {"Np 5f": 85, "Se 4p": 7, "Np 6d": 5, "the rest": 3}}, "ground_state": {"method": "r²SCAN+rVV10", "program": "our DFT code", "energy_above_hull_meV_per_atom": 0, "magnetic_order": "antiferromagnetic"}, "notes_on_the_results": {"notes": ["Part of Np 6d lies far down, among the s bands, which pull its lower mark down to −11.7 eV, and can pull its centre too, which comes out at −3.36 eV, so neither is given as a value.", "The highest energy at which K 3p holds most of the states is −13.26 eV, and the next band begins 1.00 eV above that."]}, "run_times": {"this_property": ["Our DFT code, r²SCAN+rVV10 single point with density of states (18 atoms, 4×4×4 k-mesh, 8×8×8 k-mesh for the density of states, spin-polarised): 14 min on 16 vCPUs (Intel Xeon)."]}}